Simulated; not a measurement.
{"step": "SiH3N(CH3)2* → SiH2N(CH3)2* + H*", "face": "C54-TiSi₂(131)", "about": "Part of a network of reactions for the thermal atomic layer deposition of TiSi2 on itself. The slab was cut from the crystal at rev-vdW-DF2's lattice (a = 4.805, b = 8.267, c = 8.541 Å), and is 7.5 Å thick, with its lowest 50% of atoms held and Si and Ti outermost. In rev-vdW-DF2 its surface energy is 10% above that of the lowest face that was tried, (111), at chemical potentials midway between those of the film's equilibria with its two neighbouring solids. In rev-vdW-DF2's tests of this slab with Cl, CO and an adatom, a finer k-mesh than the energies' moved an energy of adsorption by up to 0.01 eV (0.8%), a wider cell (where the site was the same) by 0.008 eV (0.5%), and more held layers by 0.01 eV (0.7%), where the percentages are of those energies' mean size. By rev-vdW-DF2's static energies this ending would take up more Si even at the film's Si-poor limit, so a lone fragment here binds to a face that would probably be partly covered. The film is taken to be this form of the crystal, though it may grow in another, or be amorphous.", "method": "Plane-wave PAW DFT in our DFT code. rev-vdW-DF2 made the structures and vibrations, from starts that learned potentials proposed, and r²SCAN+rVV10, optB88-vdW and RPBE are single points on those structures. optB88-vdW is close kin to rev-vdW-DF2, so their agreement shows little, and RPBE has no dispersion, so it binds large fragments too weakly. A star marks what is adsorbed. Each fragment is alone in its cell on a clean face, where a film that grows is crowded and rough. Energies are electronic, with no zero-point energy unless they say so. The slab is Ti24Si48, with its lowest 36 atoms held, in a cell of 1.11 nm² by 25 Å, with a dipole correction. Its k-mesh is 2×2 shifted for structures and 3×3 shifted for energies, which are extrapolated from a Gaussian smearing of 0.2 eV. Each energy had a search for lower electronic states. rev-vdW-DF2's also tested for a magnet, and the other methods have spin only where it found one. Wavenumbers are with the slab held still, so by the reduced mass the stretch of a bond to one of its atoms is too low, by up to about half where that atom is much the lighter. Reactants and products are each at their lowest found, and apart, from runs that aren't among those timed here. For a metal complex that any cycle doses, a whole silane, H2, O2, O3 and N2O, that is only among the forms in which it lands from the gas. Free molecules and solids were relaxed in rev-vdW-DF2 too, in cells and meshes of their own, and each method has one cutoff for them and the slab. Atoms count as bonded within 1.22 times the sum of their covalent radii plus 0.1 Å, and hollows of different stacking aren't told apart.", "search": "The learned potential PET-MAD began 18 scans and 40 guesses with the bonds half made, and refined the lowest, which it also tried at 24 other places. Another learned potential climbed from 32 copies of the lowest tops. DFT tried 3 of the lowest paths, and a lower one may exist. Moves between sites and conformers are taken to be faster than the step. One calculator jumped between all these structures, which is the likely cause of any warning on its trajectory's energy.", "known_errors": ["Against 15 barriers of small molecules on Ru, Rh, Ir and NiAl, derived from measurements (three are those of functionals that match molecular beams, one of them RPBE), the mean absolute error was 0.41 eV (46% of the mean size) in rev-vdW-DF2, 0.50 (55%) in r²SCAN+rVV10, 0.35 (39%) in optB88-vdW and 0.16 (18%) in RPBE. On average rev-vdW-DF2 put the 7 from the gas 0.56 eV (77%) too low, the 5 splittings on the surface 0.29 eV (31%) too low and the 3 recombinations 0.28 eV (22%) too high. In rev-vdW-DF2, 29 differences between them of over 0.2 eV (0.87 on average) were 58% off, and 86% had the right sign. So rev-vdW-DF2 missed our pass mark (0.2 eV and 25%, with differences under 50% off and 85% right in sign). RPBE met it. Trends between faces are barely tested. No measured case had a halogen, a precursor or a large ligand, or was on Mo or a silicide.", "A random 162 steps were searched again on PET-MAD alone, about three times as hard and from another seed. In rev-vdW-DF2 its top was over 0.1 eV lower (about 14% of a typical barrier) in 24, and that much higher in 11. Only 10 of the lower ones were converged saddles that lead to the products, and those were at most 0.5 eV lower.", "As a test of the program alone, VASP made r²SCAN+rVV10 single points on the same structures for 1099 steps of smaller fragments without spin. Its barriers differed from our DFT code's by a mean 0.004 eV (0.6% of their mean size), and by at most 0.03."], "outcome": "The top is a saddle that was converged on DFT's forces, with a negative curvature along its mode. DFT relaxations from its two sides gave the structures before and after it. Those could stop at 0.05 eV/Å, so either may be a shelf and no true minimum.", "top_above_the_reactants_eV": {"rev-vdW-DF2": 0.0, "r²SCAN+rVV10": 0.01, "optB88-vdW": 0.01, "RPBE": -0.01, "range": "0.02 eV, of values near zero (0.01 eV without RPBE)"}, "top_above_the_free_molecule_eV": {"rev-vdW-DF2": -1.84, "r²SCAN+rVV10": -1.94, "optB88-vdW": -1.77, "RPBE": -0.64, "range": "1.30 eV, 84% of their mean size (0.17 eV without RPBE)", "signs": "agree"}, "reaction_energy_eV": {"rev-vdW-DF2": -0.66, "r²SCAN+rVV10": -0.73, "optB88-vdW": -0.63, "RPBE": -0.65, "range": "0.10 eV, 15% of their mean size (0.10 eV without RPBE)", "signs": "agree"}, "rates": {"about": "By transition-state theory, at kT/h over the highest in free energy of the top and the two sides, with no tunnelling, diffusion or count of equivalent paths. Where two fragments meet, a constant is per site, and is to be multiplied by both coverages. The adsorbate's atoms vibrate harmonically on a rigid slab, with imaginary modes and those under 50 cm⁻¹ raised to that, which understates the entropy of what is loosely bound.", "°C": [200, 300, 400], "forward": {"rev-vdW-DF2_zero_point_change_to_the_top_eV": -0.05, "rev-vdW-DF2_prefactor_over_the_top_at_300_°C_per_s": "6.4e+12", "log10_rate_constant_per_s": {"rev-vdW-DF2": [13.0, 13.1, 13.1], "r²SCAN+rVV10": [13.0, 13.1, 13.1], "optB88-vdW": [13.0, 13.1, 13.1], "RPBE": [13.0, 13.1, 13.1], "range": [0.0, 0.0, 0.0], "range_without_RPBE": [0.0, 0.0, 0.0]}}, "backward": {"rev-vdW-DF2_zero_point_change_to_the_top_eV": 0.0, "rev-vdW-DF2_prefactor_over_the_top_at_300_°C_per_s": "1.5e+13", "log10_rate_constant_per_s": {"rev-vdW-DF2": [5.9, 7.3, 8.2], "r²SCAN+rVV10": [5.1, 6.7, 7.7], "optB88-vdW": [6.2, 7.6, 8.5], "RPBE": [6.0, 7.3, 8.3], "range": [1.1, 0.9, 0.8], "range_without_RPBE": [1.1, 0.9, 0.8]}}, "from_the_gas": {"about": "Of an ideal gas that is trapped at every collision, and then either leaves or takes this step, on 15 sites a nm².", "collisions_per_site_and_s_at_10_Pa": [9300.0, 8500.0, 7800.0], "log10_chance_per_collision": {"rev-vdW-DF2": [0.0, 0.0, 0.0], "r²SCAN+rVV10": [0.0, 0.0, 0.0], "optB88-vdW": [0.0, 0.0, 0.0], "RPBE": [0.0, -0.3, -0.7], "range": [0.0, 0.3, 0.7], "range_without_RPBE": [0.0, 0.0, 0.0]}}}, "in_rev-vdW-DF2": {"apart": {"SiH3N(CH3)2*": "N to 1 Ti; Si to 2 Ti; H to 1 Ti", "SiH2N(CH3)2*": "N to 1 Ti; Si to 3 Si and 2 Ti; H to 1 Ti", "H*": "H to 2 Ti"}, "along_the_path": {"before": {"eV_against_the_top_on_the_structures_mesh": 0.0, "parting_Si10–H12_Å": 1.75, "bonded": "N to 1 Ti; Si to 2 Ti; H to 1 Ti"}, "top": {"eV_against_the_top_on_the_structures_mesh": 0.0, "parting_Si10–H12_Å": 1.87, "bonded": "N to 1 Ti; Si to 2 Ti; H to 1 Ti"}, "after": {"eV_against_the_top_on_the_structures_mesh": -0.12, "parting_Si10–H12_Å": 2.57, "bonded": "N to 1 Ti; Si to 2 Ti; H to 1 Si and 1 Ti"}}, "at_the_top": {"bonds_to_the_slab_Å": {"N5–Ti(s)": [2.14], "Si10–Ti(s)": [2.62, 2.87], "H12–Ti(s)": [1.83]}, "own_bonds_Å": {"C1–N5": 1.48, "N5–C6": 1.48, "N5–Si10": 1.91, "Si10–H11": 1.51, "Si10–H12": 1.87, "Si10–H13": 1.5}, "bader_charge_e": -0.63, "bader_charges_e": {"C1": 0.29, "N5": -1.36, "C6": 0.3, "Si10": 1.83}, "work_function_eV": {"clean": 4.38, "with_it": 4.05}, "d_band_centre_of_the_bonded_atoms_when_clean_eV": 1.09, "largest_move_of_a_slab_atom_Å": 0.25, "wavenumbers_cm-1": "193i 63 87 140 166 196 233 255 294 304 363 448 455 489 504 793 848 885 895 1014 1076 1096 1133 1205 1387 1413 1421 1427 1432 1439 1448 2047 2081 2900 2903 2965 2967 3012 3028", "structure_Å": "C1 0.00 0.00 2.87; H2 -0.19 1.08 2.84; H3 0.97 -0.20 2.39; H4 0.06 -0.32 3.93; N5 -1.09 -0.73 2.18; C6 -2.35 -0.53 2.93; H7 -2.24 -0.90 3.97; H8 -2.60 0.54 2.96; H9 -3.17 -1.07 2.45; Si10 -0.69 -2.58 1.90; H11 -1.91 -3.16 2.58; H12 -0.25 -4.19 1.06; H13 0.44 -2.72 2.87; Ti(s) -1.20 -0.43 0.06; Ti(s) -0.33 -3.36 -0.57"}}, "run_times": ["a search for a fragment's poses with the learned potential PET-MAD (85 atoms): 958 s on 16 vCPUs (Intel Xeon).", "a search for a step's saddles with the learned potential PET-MAD (85 atoms): 344 s on 16 vCPUs (AMD EPYC).", "rev-vdW-DF2 search for a saddle and its ends in our DFT code, with the learned potential PET-MAD choosing the steps (85 atoms): 759 s on 16 vCPUs (AMD EPYC).", "rev-vdW-DF2 relaxation of a slab in our DFT code (72 atoms): 31 s on 16 vCPUs (AMD EPYC).", "rev-vdW-DF2 single point on a slab in our DFT code, with a search for lower electronic states, 3 runs (72 to 85 atoms): 14 to 434 s each on 16 vCPUs (AMD EPYC, Intel Xeon).", "r²SCAN+rVV10 single point on a slab in our DFT code, with a search for lower electronic states, 2 runs (72 to 85 atoms): 104 to 258 s each on 16 vCPUs (AMD EPYC, Intel Xeon).", "optB88-vdW single point on a slab in our DFT code, with a search for lower electronic states, 2 runs (72 to 85 atoms): 31 to 84 s each on 16 vCPUs (AMD EPYC, Intel Xeon).", "RPBE single point on a slab in our DFT code, with a search for lower electronic states, 2 runs (72 to 85 atoms): 33 to 40 s each on 16 vCPUs (AMD EPYC, Intel Xeon).", "searches for saddles and their ends with a learned potential, and not DFT (85 atoms): 24 s on one shared H100.", "rev-vdW-DF2 force constants of an adsorbate by finite differences in our DFT code, 3 runs (85 atoms): 460 to 1,041 s each on 16 vCPUs (Intel Xeon)."]}